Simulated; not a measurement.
{"property": "core-level binding energies and their shifts (XPS)", "surface": "bare Ru(0001)", "species": "N2H4 (hydrazine), adsorbed whole. 2 of its N are each bonded to 1 Ru of the surface.", "structure_from": "r²SCAN+rVV10 in our DFT code relaxed it, after a search with a learned potential. It's the lowest structure found in which the adsorbate stays whole, and its reactions, which may lead lower, weren't searched for. In that functional it lies at -1.90 eV from the clean slab and the free adsorbate.", "series": ["Core levels after adsorption of N2H4 on the close-packed faces of bare metals, changing the metal", "Core levels after adsorption of N2H4 on the metals, nitrides and oxides that meet in selective deposition, changing the surface", "Core levels after adsorption of N2H4 on Ru(0001), changing how the surface is ended"], "slab": "The slab was cut from the bulk crystal, with 4 atomic layers. The lowest 2 are held at the bulk's places. Here its cell has 64 Ru, 2 N and 4 H in all, on 1.01 nm², which makes 0.99 of the added species per nm².", "definition": "A binding energy is the energy that takes one electron out of that atom's core shell, with the other electrons relaxed and the nuclei held, as in the main line of an X-ray photoelectron spectrum (XPS). It counts from the Fermi level. For a shift from a gas, the clean face's work function is added. A shift is this line less the other, so that a positive one is a higher binding energy. Its initial-state part is the change in the depth of the shell's Kohn–Sham level without a hole, and its final-state part is the rest, which is negative where the hole is better screened. Satellites, multiplets and vibrations are left out.", "method": "Plane-wave PAW DFT in VASP 6.6.1, in r²SCAN, RPBE and PBEsol, all on that one structure, with a cutoff of 450 eV, real-space projectors, Gaussian smearing of 0.15 eV, a shifted 3×3 mesh, and the Coulomb kernel cut off across the vacuum. The PAW files are Ru, N_GW and H. Each energy is the difference of two self-consistent total energies, with and without the hole (ΔSCF). The hole is spherical and has no spin, and the rest of the core is frozen. The runs have no spin. The electron goes to the Fermi level. Our own classical correction, for a charge and its mirror image with the calculated dipole, takes out the repulsion of the hole's periodic images. Charges are Bader's, from critic2, and count the hole's own. They're only a rough guide to a shift, since a hole makes its atom's basin swell, and the border between two atoms of one element moves easily. So a species' gain of Bader electrons overstates what the hole draws from the slab, most of all where its atom is bonded to the surface. A bond here is a distance within about 0.4 Å of the sum of two covalent radii.", "scale": "The calculation gives only differences, so each functional is made to match one measured line of each element, which no shift depends on: N 1s at 405.52 eV in NH3 gas (as given by Jana and Herbert, 2023); Ru 3d5/2 at 280 eV from the Fermi level in ruthenium (as given by the X-Ray Data Booklet).", "known_errors": "Our lab check was on faces of metals, clean and with atoms or small molecules. r²SCAN missed 19 measured shifts of the substrate's own top atoms by 0.07 eV on average, or 20% of their mean size (RPBE by 0.06 eV and PBEsol by 0.06 eV), and by 0.1 at most, and had the right sign in 15 of the 15 of 0.2 eV or more. It missed 34 binding energies by 0.20 eV on average, or 0.05% (RPBE by 0.26 eV and PBEsol by 0.27 eV), and by 0.7 at most. In a change of those from one species or surface to another it missed by 0.29 eV, or 23% of the changes' mean size. That met our own marks. On the molecules by which we chose the PAW files, r²SCAN's shifts differed on average from those of all-electron PySCF, whose whole core relaxes, by 0.04 eV for N (1%; 8 molecules; 0.02 eV in the final-state part alone) and 0.34 eV for Ru (5%; 3 molecules; 0.07 eV in the final-state part alone). In tests on Al, Cu or Ru, a line moved by 0.02 eV on average and 0.07 at most with the holes twice as far apart, at the same coverage (6 holes, in PBEsol); by 0.01 eV on average and 0.02 at most with a finer k-mesh (6 holes, in PBEsol); by 0.04 eV on average and 0.14 at most with a cutoff of 600 eV and exact projectors (6 holes, in r²SCAN). At the top of a tall species the holes' distance moved one by 0.11 eV. No thicker slab of a metal was tested. No shift of a surface species from a free molecule was checked against measurements, and such a one also has the error of the face's vacuum level. The lines are for this coverage, and include the field of the species in the other cells. In three PBEsol tests outside metals, a quarter of the coverage moved a line by 0.14 to 0.37 eV, or 14 to 27% of the species' change to the vacuum level. A line also depends on its structure: bonds 0.02 Å shorter moved one molecule's Hf 4f by 0.22 eV.", "substrate": {"about": "Its own lines are of a hole in a supercell of 96 atoms of the bulk crystal, at the slab's calculated lattice. The scales' crystals have lattices of their own, so even a pure metal's line can differ a little from the one that sets its scale.", "binding_energy_eV": {"Ru 3d5/2": {"r²SCAN": 279.99, "RPBE": 280.0, "PBEsol": 279.99}}, "clean_face's_work_function_eV": {"r²SCAN": 5.05, "RPBE": 4.87, "PBEsol": 5.17}, "work_function_with_the_species_in_r²SCAN_eV": 3.66}, "lines": [{"line": "N 1s", "atom": "N1", "which_is": "N in N2H4, bonded to 2 H and N, and to Ru of the surface", "atoms_like_it_with_itself": 2, "bond_lengths_ang": {"H": [1.02, 1.02], "N": [1.47], "surface Ru": [2.19]}, "height_over_the_clean_face's_outermost_heavy_atom_ang": 2.1, "binding_energy_eV": {"r²SCAN": 401.05, "RPBE": 400.97, "PBEsol": 401.01}, "shifts": [{"from": "free N2H4's N bonded to 2 H and N", "eV": {"r²SCAN": 0.14, "RPBE": -0.09, "PBEsol": 0.18}, "initial-state_part_in_r²SCAN_eV": 3.9, "final-state_part_in_r²SCAN_eV": -3.76}], "in_r²SCAN": {"bader_charge_without_and_with_the_hole_e": [-0.82, -1.02], "species'_gain_of_bader_electrons_with_the_hole": 0.7, "correction_for_the_hole's_images_already_included_eV": 0.0}}, {"line": "Ru 3d5/2", "atom": "Ru2", "which_is": "surface Ru bonded to 9 Ru, and to N of the species", "atoms_like_it_with_itself": 2, "bond_lengths_ang": {"Ru": "2.61 to 2.75", "species N": [2.19]}, "height_over_the_clean_face's_outermost_heavy_atom_ang": 0.0, "binding_energy_eV": {"r²SCAN": 279.82, "RPBE": 279.83, "PBEsol": 279.85}, "shifts": [{"from": "the substrate's own line", "eV": {"r²SCAN": -0.17, "RPBE": -0.17, "PBEsol": -0.14}, "initial-state_part_in_r²SCAN_eV": -0.16, "final-state_part_in_r²SCAN_eV": -0.01}], "in_r²SCAN": {"bader_charge_without_and_with_the_hole_e": [0.09, -0.2], "correction_for_the_hole's_images_already_included_eV": 0.0}}], "agreement_of_the_functionals": {"shifts_whose_sign_they_agree_on": 1, "shifts_whose_sign_they_disagree_on": 0, "other_shifts_within_0.1_eV_of_zero_in_one_or_more": 1, "their_mean_span": "0.15 eV, or 96% of the shifts' mean size"}, "clean_face's_top_atoms'_binding_energies_in_r²SCAN_eV": ["Ru bonded to 9 Ru, 0.0 Å deep: 279.65", "Ru bonded to 12 Ru, 2.0 Å deep: 280.16"], "structure": {"about": "In Å, with z along the outward normal. The atoms with lines are numbered, and the rest of the species and the slab's nearest atoms follow.", "cell_ang": [[10.788, 0.0, 0.0], [-5.394, 9.343, 0.0], [0.0, 0.0, 20.0]], "atoms": ["N1 0.00 0.00 0.00", "Ru2 -0.97 1.83 -2.10", "N -0.59 1.35 0.00", "H -1.40 1.38 0.62", "H 0.12 2.00 0.33", "H -0.71 -0.66 0.32", "H 0.80 -0.04 0.62", "Ru 0.37 -0.48 -2.11", "Ru -0.98 0.28 -4.21", "Ru -2.32 2.62 -4.19", "Ru 0.37 2.62 -4.20", "Ru -3.68 1.84 -2.15", "Ru -2.33 4.20 -2.15", "Ru 0.39 4.19 -2.15", "Ru -2.37 -0.52 -2.17", "Ru 1.77 1.88 -2.17", "Ru -0.98 -2.84 -2.15"]}, "run_times": ["the ground state of a slab in VASP, in PBEsol and then RPBE and then r²SCAN (70 atoms): 1,396 s on 16 vCPUs (AMD EPYC).", "a core hole of a slab in VASP, in PBEsol and then RPBE and then r²SCAN, 2 runs (70 atoms): 1,228 to 2,644 s each on 16 vCPUs (AMD EPYC)."]}